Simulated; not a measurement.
{"formula": "CH6Cl3HgN", "space_group": "P3_2", "property": "orbital make-up of the electronic states", "method": {"name": "r²SCAN+rVV10, with Löwdin's projections of the states", "program": "our DFT code", "known_error": "In our tests on 61 crystals, our DFT code and VASP agreed within 0.05 eV on a centre and 1 point on a share nine times in ten, but another choice of orbitals often changes a share by 10 to 60% of itself, and typically moves a centre by 0.1 eV, or by 0.3 for an early metal's d and 0.7 for a metal's p."}, "notes": ["Our DFT code projects the states on free atoms' orbitals, made orthogonal by Löwdin's method, and our own script averages over energy, so counts and shares are approximate.", "A shell's centre is the mean energy of the middle 80% of its filled states, over all its element's atoms, and its marks are the means around their 10% and 90% points. Its count includes its share of the bonds, so a formally empty shell has one too.", "Energies are from the valence-band top, and states are counted down to −12 eV, or −17 for Hg 5d. A shell may have gaps between its marks, so its centre is a mean and needn't be a level. Weight in a distant band can pull a mark far out, and the centre too.", "The shares of the highest filled and the lowest empty state are means over any states that are degenerate with them. Those within 0.3 eV can differ, since a flatter band nearby can outweigh that state.", "These states are calculated without spin–orbit coupling, which would split Hg 5d.", "The remaining notes are on the crystal's structure and ground state.", "The gap in r²SCAN+rVV10 is typically 20 to 30% too narrow, by our tests."], "caution": "Some of these results are doubtful; see the notes after them.", "structure": {"cell": {"a": 7.714, "c": 9.664}, "sites": [["N", "3a", 0.0167, 0.4004, 0], ["H", "3a", 0.0408, 0.5336, 0.0423], ["H", "3a", 0.1248, 0.3053, 0.1656], ["H", "3a", 0.1354, 0.4292, 0.9375], ["H", "3a", 0.1622, 0.0522, 0.3903], ["H", "3a", 0.3651, 0.1334, 0.5094], ["H", "3a", 0.4549, 0.1056, 0.2693], ["Hg", "3a", 0.3353, 0.0111, 0.9039], ["C", "3a", 0.2641, 0.0135, 0.4409], ["Cl", "3a", 0.0331, 0.8057, 0.1007], ["Cl", "3a", 0.2417, 0.7355, 0.753], ["Cl", "3a", 0.5324, 0.2813, 0.059]], "relaxed_in": "r²SCAN+rVV10", "starting_structure": "a calculated one from the Open Quantum Materials Database"}, "values": {"filled_shells": {"N 2p": {"electrons_per_atom": 4.1, "centre_eV": -7.33, "lower_mark_eV": -9.9, "upper_mark_eV": -4.5}, "H 1s": {"electrons_per_atom": 0.6, "centre_eV": -6.15, "lower_mark_eV": -11.7, "upper_mark_eV": -3.6}, "Hg 5d": {"electrons_per_atom": 9.9, "centre_eV": -5.3, "lower_mark_eV": -6.0, "upper_mark_eV": -3.6}, "C 2p": {"electrons_per_atom": 3.2, "centre_eV": -4.42, "lower_mark_eV": -7.2, "upper_mark_eV": -3.4}, "Cl 3p": {"electrons_per_atom": 5.6, "centre_eV": -1.38, "lower_mark_eV": -3.8, "upper_mark_eV": -0.5}}, "shares_within_0.3_eV_of_the_valence_band_top_percent": {"Cl 3p": 82, "Hg 5d": 14, "the rest": 3}, "shares_within_0.3_eV_of_the_conduction_band_bottom_percent": {"Cl 3p": 36, "Hg 5d": 5, "H 1s": 1, "the rest": 58}, "shares_of_the_highest_filled_state_percent": {"Cl 3p": 80, "Hg 5d": 16, "the rest": 4}, "shares_of_the_lowest_empty_state_percent": {"Cl 3p": 37, "Hg 5d": 7, "H 1s": 1, "the rest": 56}}, "ground_state": {"method": "r²SCAN+rVV10", "program": "our DFT code", "energy_above_hull_meV_per_atom": 37, "magnetic_order": "none"}, "notes_on_the_results": {"notes": ["What a shell has below the lowest energy that is counted, as in the 2s bands of N, O and F, is left out, so its count can be short. That limit may run through a band here, so the marks and centres of H 1s may depend on it.", "The rest of the states lies in shells that aren't named, such as most elements' outer s, or in no orbital, as between the atoms. At the conduction-band bottom it is so large that the named shells are a poor description. Most metals' empty p shells aren't projected on, so their neighbours' counts and shares take in part of that weight."]}, "run_times": {"this_property": ["Our DFT code, r²SCAN+rVV10 single point with density of states (36 atoms, 48 k-points, 486-point k-mesh for the density of states): 1.7 min on 16 vCPUs (Intel Xeon)."]}}